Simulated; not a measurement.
{"formula": "BiNiO3", "space_group": "P-1", "property": "vacancy", "of": {"defect": "Bi vacancy", "site": ["Bi", "2i", 0.0086, 0.4451, 0.2311], "charge": 0}, "method": {"name": "r²SCAN+U (U = 2.4 eV on Ni) supercell, relaxed in a fixed cell", "program": "dft", "known_error": ""}, "notes": ["It is in a ferrimagnetic supercell of 80 atoms that repeats every 10.8 Å.", "In the compound the chemical potential of Bi is at most its element's, and wherever it is lower, the vacancy costs less by as much.", "Only the neutral defect was calculated, though in a crystal with a gap a charged one may cost less.", "An element's sites are numbered in the order in which the structure lists them.", "The values leave out spin–orbit coupling.", "The remaining notes are on the crystal's structure and ground state.", "The measured crystal that matches it was made under high pressure, and may be only metastable at normal pressure.", "In our tests on oxides of divalent Mn or Ni, the gap in r²SCAN with a U was mostly too narrow, by up to 1.8 eV.", "r²SCAN+U can choose the wrong magnetic order, or give one to a crystal that really has none."], "values": {"formation_energy_with_its_atom_put_in_its_element_eV": 6.05, "element_as": "rhombohedral Bi (space group R-3m)", "change_of_net_moment_muB": 1.0}, "structure": {"cell": {"a": 5.403, "b": 5.666, "c": 7.734, "alpha": 87.88, "beta": 90.04, "gamma": 88.29}, "sites": [["Bi", "2i", 0.0086, 0.4451, 0.2311], ["Bi", "2i", 0.4891, 0.9406, 0.2773], ["Ni", "1a", 0, 0, 0], ["Ni", "1b", 0, 0, 0.5], ["Ni", "1e", 0.5, 0.5, 0], ["Ni", "1h", 0.5, 0.5, 0.5], ["O", "2i", 0.1434, 0.9651, 0.7494], ["O", "2i", 0.1659, 0.672, 0.0306], ["O", "2i", 0.2151, 0.7301, 0.4128], ["O", "2i", 0.3169, 0.1658, 0.0859], ["O", "2i", 0.3281, 0.1874, 0.4565], ["O", "2i", 0.3933, 0.4219, 0.7589]], "relaxed_in": "r²SCAN+U (U = 2.4 eV on Ni)", "starting_structure": "a measured one from the Crystallography Open Database"}, "ground_state": {"method": "r²SCAN+U", "program": "dft", "energy_above_hull_meV_per_atom": 26, "magnetic_order": "ferrimagnetic"}, "notes_on_the_results": {"notes": ["Of the sites that DFT relaxed, the cheapest is Bi1.", "Relaxing moves the nearest atoms: 6 O by between 0.06 Å inwards and 0.43 Å outwards. The distances that shorten by 0.4 Å or more, to under 3.6 Å, are 1 Bi–O from 3.06 to 2.26 Å and 1 Bi–O from 2.79 to 2.28 Å.", "The crystal's gap in r²SCAN+U is 0.89 eV, and the vacancy leaves 3.0 empty states in it, about 0.4 eV above the valence band.", "If Bi's charge in the crystal is +3, as was assumed, its vacancy leaves three holes. A U can hold them on single atoms, so relaxations were started with them on chosen atoms, and with none chosen. In the lowest, no single atom with a U takes up much of them. Of the three starts, two ended in that state. The start with none chosen ended with them on no single atom with a U, 0.13 eV higher. No start put a lone hole on a single anion. Other placements may be lower.", "A learned potential (PET-OMat) gave DFT its first guess. It also pushed the atoms around this vacancy to look for other minima, and the lowest that it reached in that way led DFT to a higher form. Four further starting structures for DFT, on one of the sites, had a new bond between two of the vacancy's anions, or one anion moved into the empty site. Those gave no clearly lower form. Also relaxed: Bi1 from a pushed guess, 0.10 eV higher (its largest move is O's 0.48 Å and its shortest new contact is Bi–O at 2.32 Å); Bi1 from a starting structure with bonded anions, 0.60 eV higher (its largest move is O's 0.65 Å and its shortest new contact is O–O at 1.54 Å); Bi1 from a starting structure with an anion in the empty site, 0.78 eV higher (its largest move is O's 2.49 Å and its shortest new contact is O–O at 1.26 Å); Bi1 from a starting structure with bonded anions, 0.89 eV higher. A further site was relaxed only with that potential, which puts Bi2 higher, though it can misrank them.", "The remaining notes are on the crystal's structure and ground state.", "Its opposed Ni moments are equal, as in an antiferromagnet, and it counts as ferrimagnetic only because no symmetry relates their sites."]}, "run_times": {"this_property": ["The learned potential PET-OMat, relaxations of a supercell with a vacancy (79 atoms, 2 defect positions): 71 s on 16 vCPUs (AMD EPYC).", "r²SCAN+U relaxation in a fixed cell, 20 runs (12 k-points, spin-polarised): from 2.8 min (80 atoms, 8 steps) to 9.3 min (79 atoms, 22 steps) on 16 vCPUs (AMD EPYC), summing to 1.9 h.", "r²SCAN+U single point, 4 runs (spin-polarised): from 11 s (20 atoms, 48 k-points) to 5.4 min (79 atoms, 48 k-points) on 16 vCPUs (AMD EPYC), summing to 11 min.", "Together these used 34 vCPU-hours.", "Its runs, timed or not, include those on the perfect crystal, but not any shared ones behind its element's energy."]}}